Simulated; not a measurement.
{"formula": "TlMo(AsO4)2", "space_group": "P-1", "property": "band gap", "method": {"name": "HSE06, without phonons or spin–orbit coupling", "program": "dft", "known_error": "In our one test on a magnet of a 4d or 5d metal HSE06's gap was about 2 eV wider than the measured one, and in 44 magnetic insulators of 3d metals it missed by 0.7 eV on average."}, "notes": ["The least direct gap is taken within one spin.", "Spin–orbit coupling, which is left out, may narrow this gap.", "In our tests on 202 insulators with thallium, it took 0.15 eV off the gap in the median, and up to 1.0.", "HSE06's band edges were sought on its k-mesh, at points where the ground state's bands lie at or near their edges, and where its own levels pointed to a narrower gap. So a place that symmetry doesn't fix is usually taken from those bands, and is only rough.", "An atomic sphere holds only a third to three quarters of a 4d or 5d ion's spin.", "Coordinates of k are in the reciprocal axes of the conventional cell.", "The remaining notes are on the crystal's structure and ground state.", "The gap in r²SCAN+U may be too narrow, but a U on Mo or W can also open a gap in a crystal that is really a metal.", "r²SCAN+U can choose the wrong magnetic order, or give one to a crystal that really has none.", "A U can give moments to a compound with one d electron that really has none, as it does the metal SrVO₃, and VO₂, whose ions really pair.", "With a U, an order of the d orbitals can distort a crystal far more than it really does."], "caution": "Some of these results are doubtful; see the notes after them.", "values": {"band_gap_eV": 1.62, "gap_type": "indirect", "valence_top_at": "near k = (0.25, −0.37, 0.55)", "conduction_bottom_at": "zone-boundary point k = (0.5, −0.5, 0)", "least_direct_gap_eV": 1.71, "least_direct_gap_at": "zone-boundary point k = (0.5, −0.5, 0.5)", "band_gap_with_spin_orbit_eV": null, "sizes_of_the_largest_moments_within_atomic_spheres_μB": {"Mo": 0.53}}, "structure": {"cell": {"a": 4.97, "b": 4.974, "c": 9.186, "alpha": 104.98, "beta": 90.13, "gamma": 119.44}, "sites": [["Tl", "1a", 0, 0, 0], ["Mo", "1f", 0.5, 0, 0.5], ["As", "2i", 0.2258, 0.468, 0.7056], ["O", "2i", 0.1324, 0.8766, 0.3572], ["O", "2i", 0.2255, 0.741, 0.6257], ["O", "2i", 0.3056, 0.5974, 0.8916], ["O", "2i", 0.4894, 0.367, 0.6255]], "relaxed_in": "r²SCAN+U (U = 2.7 eV on Mo)", "starting_structure": "a calculated one from the Alexandria database"}, "ground_state": {"method": "r²SCAN+U", "program": "dft", "energy_above_hull_meV_per_atom": 46, "band_gap_eV": 1.23, "band_gap_with_spin_orbit_eV": 1.23, "magnetic_order": "ferromagnetic", "kind_of_order_is_decided_in_this_method": false}, "notes_on_the_results": {"notes": ["Both edges belong to the majority spin.", "HSE06 can hold up moments and open a false gap in a compound of a 4d or 5d metal that is really a metal, as many ruthenates and molybdates are.", "HSE06 with spin–orbit coupling isn't set up here for magnets. The change that the coupling makes in r²SCAN+U would leave a gap of 1.62 eV, but what it does to this partly filled shell there needn't hold in HSE06.", "The remaining notes are on the crystal's structure and ground state.", "The crystal's relaxation began in space group R-3 with 12 atoms in the primitive cell, and didn't keep that symmetry.", "The magnetic order is undecided, since the lowest states are too close to rank with confidence."]}, "run_times": {"this_property": ["HSE06 single point with band energies, 2 runs (12 atoms, 40 k-points, bands at 7 k-points, spin-polarised): 47 to 71 s each on 16 vCPUs (Intel Xeon).", "PBEsol+U single point, 2 runs (12 atoms, 18 k-points, spin-polarised): 7 to 9 s each on 4 vCPUs (Intel Xeon).", "PBEsol+U search for the lowest filling of the orbitals (12 atoms, 18 k-points, spin-polarised, light settings): 71 s on 4 vCPUs (Intel Xeon).", "Together these used 37 vCPU-minutes."]}}